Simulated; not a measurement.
{"fragment": "AlH(CH3)2Cl", "formula": "AlC2H7Cl", "face": "Al₃Ti(110)", "about": "Part of a network of reactions for the thermal atomic layer deposition of Al3Ti on itself. The slab was cut from the crystal at rev-vdW-DF2's lattice (a = 3.833, c = 8.610 Å), and is 8.1 Å thick, with its lowest 57% of atoms held and Al outermost. In rev-vdW-DF2 it had the lowest surface energy of 23 endings of 9 low-index faces that aren't polar, each in its smallest cell, at chemical potentials midway between those of the film's equilibria with its two neighbouring solids. In rev-vdW-DF2's tests of this slab with Cl, CO and an adatom, a finer k-mesh than the energies' moved an energy of adsorption by up to 0.03 eV (1.9%), a wider cell (where the site was the same) by 0.007 eV (0.5%), and more held layers by 0.07 eV (4.5%), where the percentages are of those energies' mean size.", "method": "Plane-wave PAW DFT. rev-vdW-DF2 made the structures and vibrations, from starts that learned potentials proposed, and r²SCAN+rVV10, optB88-vdW and RPBE are single points on those structures. optB88-vdW is close kin to rev-vdW-DF2, so their agreement shows little, and RPBE has no dispersion, so it binds large fragments too weakly. A star marks what is adsorbed. Each fragment is alone in its cell on a clean face, where a film that grows is crowded and rough. Energies are electronic, with no zero-point energy unless they say so. The slab is Al66Ti18, with its lowest 48 atoms held, in a cell of 1.40 nm² by 27.5 Å, with a dipole correction. Its k-mesh is 2×2 shifted for structures and 3×3 shifted for energies, which are extrapolated from a Gaussian smearing of 0.2 eV. Each energy had a search for lower electronic states. rev-vdW-DF2's also tested for a magnet, and the other methods have spin only where it found one. Free molecules and solids were relaxed in rev-vdW-DF2 too, in cells and meshes of their own, and each method has one cutoff for them and the slab. Atoms count as bonded within 1.22 times the sum of their covalent radii plus 0.1 Å, and hollows of different stacking aren't told apart. Wavenumbers are with the slab held still, so by the reduced mass the stretch of a bond to one of its atoms is too low, by up to about half where that atom is much the lighter.", "search": "The learned potential PET-MAD relaxed 112 starts, which were made by docking it at random sites. It then tried 64 changes to the lowest. Another learned potential relaxed 144 more starts. DFT relaxed 5 of the proposed structures.", "known_errors": ["Against 9 binding energies of H, O and small molecules on Ru, Rh and Ir, derived from measurements, the mean absolute error was 0.33 eV (29% of the mean size) in rev-vdW-DF2, 0.49 (43%) in r²SCAN+rVV10, 0.33 (29%) in optB88-vdW and 0.29 (25%) in RPBE. In rev-vdW-DF2, all of them were too strong. RPBE's error is mostly that of NH₃ and two alkanes, which it binds too weakly or not at all. In rev-vdW-DF2, 7 differences between them of over 0.2 eV (0.61 on average) were 25% off, and 100% had the right sign. So rev-vdW-DF2 missed our pass mark (0.2 eV and 25%, with differences under 50% off and 85% right in sign). Trends between faces are barely tested. No measured case had a halogen, a precursor or a large ligand, or was on Mo or a compound.", "In all 26 whole reactions that were checked against tabulated enthalpies (of metal halides, carbonyls and RuO₄), all four methods put the way from the gaseous precursor to the film too far uphill, by a mean 1.6 to 1.9 eV a molecule (47% to 57% of the mean size). Their spread doesn't show this error, and how it's shared among the steps is unknown.", "A random 75 early fragments were searched again, about three times as hard and from another seed. In rev-vdW-DF2 that found a state over 0.1 eV lower (3% of a mean formation energy) in 6 of them, by at most 0.8 eV. The larger ones among them had had about 50 to 65 starts on PET-MAD, where later ones have 112."], "first_starts_that_became_something_else_on_PET-MAD": {"AlH(CH3)2* + Cl*": 13, "Al(CH3)2Cl* + H*": 6, "AlH(CH3)Cl* + CH3*": 3, "Al(CH3)Cl* + CH3* + H*": 3}, "formation_energy_eV": {"reaction": "Al(solid) + 2 CH4(g) + HCl(g) → AlH(CH3)2Cl* + H2(g)", "rev-vdW-DF2": -1.24, "r²SCAN+rVV10": -1.34, "optB88-vdW": -1.43, "RPBE": -0.07, "range": "1.36 eV, 133% of their mean size (0.19 eV without RPBE)", "signs": "agree"}, "in_rev-vdW-DF2": {"bonded": "Al to 2 Al and 1 Ti; C to 1 Al; Cl to 1 Al; H to 1 Al and 1 Ti", "bonds_to_the_slab_Å": {"Al1–Al(s)": [2.64, 2.94], "Al1–Ti(s)": [2.94], "C6–Al(s)": [2.31], "Cl10–Al(s)": [2.41], "H11–Ti(s)": [1.84], "H11–Al(s)": [1.87]}, "own_bonds_Å": {"Al1–C2": 1.98, "Al1–C6": 2.12, "Al1–Cl10": 2.37, "Al1–H11": 1.83}, "bader_charge_e": -1.36, "bader_charges_e": {"Al1": 1.95, "C2": -0.7, "C6": -0.89, "Cl10": -0.86}, "work_function_eV": {"clean": 4.3, "with_it": 4.27}, "d_band_centre_of_the_bonded_atoms_when_clean_eV": 1.23, "largest_move_of_a_slab_atom_Å": 0.15, "wavenumbers_cm-1": "56 74 89 118 139 146 155 169 180 202 254 284 368 429 540 596 630 642 673 979 1179 1193 1383 1384 1394 1398 1434 2895 2913 2953 2982 2991 3009", "poses_and_their_eV_above_it_on_the_structures_mesh": [["Al to 2 Al and 1 Ti; C to 1 Al; Cl to 1 Al; H to 1 Al and 1 Ti", 0.0], ["Al to 2 Al and 1 Ti; C to 1 Al; Cl to 1 Al; H to 1 Al and 1 Ti", 0.04], ["Cl to 1 Al; H to 1 Al", 0.12]], "structure_Å": "Al1 0.00 0.00 1.70; C2 -1.54 0.10 2.93; H3 -1.90 1.13 3.08; H4 -1.26 -0.30 3.92; H5 -2.40 -0.50 2.57; C6 1.41 1.42 2.41; H7 1.47 2.52 2.34; H8 2.43 1.04 2.53; H9 0.89 1.27 3.38; Cl10 1.15 -1.95 2.39; H11 -0.62 -1.17 0.44; Ti(s) -0.19 -0.46 -1.20; Al(s) 1.24 1.72 0.12; Al(s) -1.57 1.74 -0.07; Al(s) 1.29 -2.66 0.10; Al(s) -1.59 -2.68 -0.11"}, "run_times": ["a search for a fragment's poses with the learned potential PET-MAD (95 atoms): 455 s on 16 vCPUs (AMD EPYC).", "relaxations with a learned potential, and not DFT (95 atoms): 24 s on one shared H100.", "rev-vdW-DF2 relaxation of a slab, 6 runs (84 to 95 atoms): 22 to 216 s each on 16 vCPUs (AMD EPYC, Intel Xeon).", "rev-vdW-DF2 single point on a slab, with a search for lower electronic states, 3 runs (84 to 95 atoms): 15 to 220 s each on 16 vCPUs (AMD EPYC).", "r²SCAN+rVV10 single point on a slab, with a search for lower electronic states, 2 runs (84 to 95 atoms): 85 to 108 s each on 16 vCPUs (AMD EPYC).", "optB88-vdW single point on a slab, with a search for lower electronic states, 2 runs (84 to 95 atoms): 29 to 39 s each on 16 vCPUs (AMD EPYC).", "RPBE single point on a slab, with a search for lower electronic states, 2 runs (84 to 95 atoms): 21 to 42 s each on 16 vCPUs (AMD EPYC, Intel Xeon).", "rev-vdW-DF2 force constants of an adsorbate by finite differences in the DFT code, 2 runs (95 atoms): 317 to 420 s each on 16 vCPUs (AMD EPYC)."]}